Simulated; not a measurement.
{"formula": "ZnGa2S4", "space_group": "I-4", "property": "Seebeck coefficient against doping and temperature", "of": {"carriers": "electrons"}, "method": {"name": "Boltzmann equation at a constant relaxation time, on HSE06's bands with spin–orbit coupling, as our own script fitted them to its levels and r²SCAN's", "program": "The DFT code and BoltzTraP2 26.3.1"}, "notes": ["BoltzTraP2 interpolated the bands from 309 k-points that symmetry leaves distinct, and misses further points near the edges by about 1 meV.", "Each mass is that of one parabolic band with as many electrons and the same conductivity or Seebeck coefficient.", "The values without an axis are for grains of all orientations side by side.", "While one sign of carrier conducts, the coefficient depends on how the relaxation time changes with energy, and not on its length. The second set of values has scattering in proportion to the density of states, which in doped crystals missed measurements by more, nearly always falling short, and sometimes had the wrong sign.", "Doping only moves the Fermi level in the static crystal's bands, which is crude at 10²¹ per cm³. Phonon drag and polarons are left out, and whether the crystal can be so doped or so heated isn't calculated.", "The remaining notes are on the crystal's structure and ground state.", "The gap in r²SCAN is typically 20 to 30% too narrow, by our tests."], "caution": "Some of these results are doubtful; see the notes after them.", "structure": {"cell": {"a": 5.311, "c": 10.399}, "sites": [["Zn", "2a", 0, 0, 0], ["Ga", "2b", 0, 0, 0.5], ["Ga", "2c", 0, 0.5, 0.25], ["S", "8g", 0.241, 0.2503, 0.6301]], "relaxed_in": "r²SCAN", "starting_structure": "a calculated one from the Materials Project"}, "values": {"net_doping_per_cm3": [1e+18, 1e+19, 1e+20, 1e+21], "seebeck_coefficient_microvolt_per_K": {"300 K": [-314, -136, -37, null], "600 K": [-405, -215, -76, null], "900 K": [-465, -272, -120, null]}, "seebeck_coefficient_with_scattering_by_density_of_states_microvolt_per_K": {"300 K": [-263, -97, -15, null], "600 K": [-351, -164, -30, null], "900 K": [-402, -209, -49, null]}, "seebeck_coefficient_by_axis_microvolt_per_K": {"a": {"300 K": [-314, -137, -37, null], "600 K": [-405, -215, -77, null], "900 K": [-465, -272, -120, null]}, "c": {"300 K": [-313, -136, -37, null], "600 K": [-405, -215, -76, null], "900 K": [-464, -271, -118, null]}}, "conductivity_over_relaxation_time_1e18_per_ohm_m_s": {"300 K": [0.11, 1.1, 8.8, null], "600 K": [0.1, 1.0, 8.5, null], "900 K": [0.096, 0.94, 8.2, null]}, "conductivity_over_relaxation_time_by_axis_1e18_per_ohm_m_s": {"a": {"300 K": [0.12, 1.1, 9.3, null], "600 K": [0.11, 1.1, 9.1, null], "900 K": [0.1, 1.0, 8.7, null]}, "c": {"300 K": [0.098, 0.95, 7.7, null], "600 K": [0.091, 0.89, 7.5, null], "900 K": [0.085, 0.83, 7.2, null]}}, "fermi_level_above_the_conduction_band_bottom_eV": {"300 K": [-0.03, 0.06, 0.28, null], "600 K": [-0.11, 0.02, 0.27, null], "900 K": [-0.22, -0.03, 0.24, null]}, "conductivity_mass_in_electron_masses": {"300 K": [0.26, 0.26, 0.32, null], "600 K": [0.27, 0.28, 0.33, null], "900 K": [0.29, 0.3, 0.34, null]}, "seebeck_mass_in_electron_masses": {"300 K": [0.25, 0.25, 0.27, null], "600 K": [0.25, 0.25, 0.28, null], "900 K": [0.27, 0.27, 0.32, null]}, "highest_power_factor_over_relaxation_time_1e10_W_per_m_K2_s": {"300 K": 2.3, "600 K": 8.9, "900 K": 21}, "doping_at_that_power_factor_per_cm3": {"300 K": 3e+20, "600 K": 3e+20, "900 K": 4e+20}, "seebeck_coefficient_at_that_power_factor_microvolt_per_K": {"300 K": -33, "600 K": -63, "900 K": -92}, "with_a_coefficient_of_at_least_100_microvolt_per_K": {"highest_power_factor_over_relaxation_time_1e10_W_per_m_K2_s": {"300 K": 2.0, "600 K": 5.5, "900 K": 14}, "doping_at_that_power_factor_per_cm3": {"300 K": 1e+19, "600 K": 3e+19, "900 K": 2e+20}, "seebeck_coefficient_at_that_power_factor_microvolt_per_K": {"300 K": -136, "600 K": -134, "900 K": -100}}, "gap_of_these_bands_eV": 3.52}, "ground_state": {"method": "r²SCAN", "program": "dft", "energy_above_hull_meV_per_atom": 0, "magnetic_order": "none"}, "notes_on_the_results": {"notes": ["The bands are r²SCAN's, corrected by a fit to HSE06's own levels at 56 k-points. Near the edges the fit misses a point that is left out of it by about 2 meV, on average.", "The bands have a gap of 3.52 eV, against a gap of 2.90 eV in r²SCAN with spin–orbit coupling.", "Within 0.3 eV of their bottom, the conduction bands have minima at Γ (one valley).", "A null Seebeck coefficient at one doping is where the Fermi level would lie over 0.5 eV beyond the gap, which wasn't calculated.", "The highest power factor is sought among the dopings of 10¹⁷ to 10²¹ per cm³ that give the coefficient the carriers' own sign, and leave the Fermi level within 0.5 eV of the gap. At 300, 600 and 900 K it is still rising at one of those limits. At 300, 600 and 900 K its coefficient is under 100 μV/K in size, so the carriers' own conduction of heat would leave a poor thermoelectric."], "on_the_method": {"known_error": "In our only tests with gaps over 1 eV in r²SCAN, on three oxides and TiCoSb, whose gaps reach 2.2 eV, it fell short of all 14 measured coefficients, typically by a third."}}, "run_times": {"this_property": ["r²SCAN+SOC single point with band energies, 3 runs (7 atoms, 75 k-points): from 11 s (bands at 39 k-points) to 31 s (bands at 186 k-points) on 16 vCPUs (AMD EPYC), summing to 68 s.", "r²SCAN+SOC single point with band energies (7 atoms, 75 k-points, bands at 8 k-points): 17 s on 4 vCPUs (AMD EPYC).", "Gaussian-process model of a hybrid's correction to the bands, 3 runs: 2 s each on 4 vCPUs (Intel Xeon), summing to 6 s.", "HSE06+SOC single point with band energies, 2 runs (7 atoms, 32 k-points, light settings): 1.7 min (bands at 20 k-points) and 2.5 min (bands at 28 k-points) on 16 vCPUs (AMD EPYC).", "BoltzTraP2, band interpolation and Boltzmann transport (7 atoms, 16 bands, 309 irreducible k-points): 6 s on 4 vCPUs (Intel Xeon).", "BoltzTraP2, band interpolation and search for valleys (7 atoms, 16 bands, 309 irreducible k-points): 3 s on 4 vCPUs (Intel Xeon).", "Together these used 87 vCPU-minutes."]}}